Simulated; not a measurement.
{"series": "exchange with a surface group, as the reaction changes (crystal: GaP; face: (001)-2×2; cover of the other sites: H; at a surface P atom)", "what_changes": "the reaction", "about": "These values are gathered from the members' own records, and the series may have further members that aren't given here. A pair of members is compared in the methods that have both. The methods disagree on it if two put it in opposite orders, each by more than any stated margin, and it's otherwise too close to tell if one is within that margin. Signs are counted likewise. A percentage is null where the mean size is within the margin. Agreement between methods doesn't show that they're right.", "quantities": [{"quantity": "the barrier from the lowest earlier minimum on the surface to the saddle, in eV", "methods_and_checks": ["Plane-wave PAW DFT on slabs in VASP 6.6.1, with no zero-point terms. A learned potential proposed the structures, r²SCAN+rVV10 converged them, and any other method is a single point on those. This sort of step hasn't been checked against measurements. Where 17 of our saddles' energies from the gas were set against experiments, mostly for small molecules on silicon and metals, r²SCAN+rVV10 was off by 0.38 eV on average (70% of their mean size), and too low in 16. On the same structures the error was 0.30 eV (55%) in rev-vdW-DF2, 0.28 eV (51%) in RPBE. These checks, and any counts of repeated searches, are from calculations in our DFT code, another code. On our DFT code's structures for 81 cases, VASP's barriers and energies differed from that code's by a mean 0.016 eV in r²SCAN+rVV10 (1.4% of their mean size), by 0.009 eV or less in HSE06-D3(BJ) and RPBE (under 1%), and by 0.031 eV in rev-vdW-DF2 (3%). In the 38 quickest of 64 cases that were repeated whole, r²SCAN+rVV10's values differed by a median 0.013 eV (1%). But three of those searches ended with another path or site, and had values up to fourfold, or 1.5 eV, apart. RPBE has no dispersion term, so can put a state that dispersion binds, as it does a large adsorbed molecule, far too high. The methods' agreement is therefore also counted without it."], "members": [{"member": "GaCl₃(g) + H* → GaCl₂* + HCl(g)", "note": "The path rises with no saddle."}, {"member": "Si₂H₆(g) + H* → SiH₃* + SiH₄(g)", "r²SCAN+rVV10": 1.78, "HSE06-D3(BJ)": 1.86, "rev-vdW-DF2": 1.67, "RPBE": 1.6}, {"member": "Zn(C₂H₅)₂(g) + H* → ZnC₂H₅* + C₂H₆(g)", "r²SCAN+rVV10": 0.85, "HSE06-D3(BJ)": 0.9, "rev-vdW-DF2": 0.83, "RPBE": 0.71}], "agreement": {"margin": 0.03, "all methods but RPBE": {"on_each_member's_sign": {"agree": 2, "disagree": 0}, "on_each_pair's_order": {"agree": 1, "disagree": 0}}, "all methods": {"on_each_member's_sign": {"agree": 2, "disagree": 0}, "on_each_pair's_order": {"agree": 1, "disagree": 0}}, "HSE06-D3(BJ) against r²SCAN+rVV10": {"on_each_member's_sign": {"agree": 2, "disagree": 0}, "on_each_pair's_order": {"agree": 1, "disagree": 0}, "mean_difference": 0.065, "mean_absolute_difference_as_percent_of_the_mean_size": 4.9, "mean_absolute_difference_in_changes_between_members_as_percent_of_their_mean_size": 3.2}, "rev-vdW-DF2 against r²SCAN+rVV10": {"on_each_member's_sign": {"agree": 2, "disagree": 0}, "on_each_pair's_order": {"agree": 1, "disagree": 0}, "mean_difference": -0.065, "mean_absolute_difference_as_percent_of_the_mean_size": 4.9, "mean_absolute_difference_in_changes_between_members_as_percent_of_their_mean_size": 9.7}, "RPBE against r²SCAN+rVV10": {"on_each_member's_sign": {"agree": 2, "disagree": 0}, "on_each_pair's_order": {"agree": 1, "disagree": 0}, "mean_difference": -0.16, "mean_absolute_difference_as_percent_of_the_mean_size": 12.2, "mean_absolute_difference_in_changes_between_members_as_percent_of_their_mean_size": 4.3}}}, {"quantity": "the largest rise on the whole way from the reactants to the products, any desorption included, in eV", "methods_and_checks": ["Plane-wave PAW DFT on slabs in VASP 6.6.1, with no zero-point terms. A learned potential proposed the structures, r²SCAN+rVV10 converged them, and any other method is a single point on those. This sort of step hasn't been checked against measurements. Where 17 of our saddles' energies from the gas were set against experiments, mostly for small molecules on silicon and metals, r²SCAN+rVV10 was off by 0.38 eV on average (70% of their mean size), and too low in 16. On the same structures the error was 0.30 eV (55%) in rev-vdW-DF2, 0.28 eV (51%) in RPBE. These checks, and any counts of repeated searches, are from calculations in our DFT code, another code. On our DFT code's structures for 81 cases, VASP's barriers and energies differed from that code's by a mean 0.016 eV in r²SCAN+rVV10 (1.4% of their mean size), by 0.009 eV or less in HSE06-D3(BJ) and RPBE (under 1%), and by 0.031 eV in rev-vdW-DF2 (3%). In the 38 quickest of 64 cases that were repeated whole, r²SCAN+rVV10's values differed by a median 0.013 eV (1%). But three of those searches ended with another path or site, and had values up to fourfold, or 1.5 eV, apart. RPBE has no dispersion term, so can put a state that dispersion binds, as it does a large adsorbed molecule, far too high. The methods' agreement is therefore also counted without it."], "members": [{"member": "GaCl₃(g) + H* → GaCl₂* + HCl(g)", "note": "No saddle was found.", "r²SCAN+rVV10": 2.17, "HSE06-D3(BJ)": 2.17, "rev-vdW-DF2": 1.94, "RPBE": 1.29}, {"member": "Si₂H₆(g) + H* → SiH₃* + SiH₄(g)", "r²SCAN+rVV10": 1.78, "HSE06-D3(BJ)": 1.86, "rev-vdW-DF2": 1.67, "RPBE": 1.96}, {"member": "Zn(C₂H₅)₂(g) + H* → ZnC₂H₅* + C₂H₆(g)", "r²SCAN+rVV10": 0.85, "HSE06-D3(BJ)": 0.9, "rev-vdW-DF2": 0.83, "RPBE": 1.18}], "agreement": {"margin": 0.03, "all methods but RPBE": {"on_each_member's_sign": {"agree": 3, "disagree": 0}, "on_each_pair's_order": {"agree": 3, "disagree": 0}}, "all methods": {"on_each_member's_sign": {"agree": 3, "disagree": 0}, "on_each_pair's_order": {"agree": 2, "disagree": 1}}, "HSE06-D3(BJ) against r²SCAN+rVV10": {"on_each_member's_sign": {"agree": 3, "disagree": 0}, "on_each_pair's_order": {"agree": 3, "disagree": 0}, "mean_difference": 0.0433, "mean_absolute_difference_as_percent_of_the_mean_size": 2.7, "mean_absolute_difference_in_changes_between_members_as_percent_of_their_mean_size": 6.1}, "rev-vdW-DF2 against r²SCAN+rVV10": {"on_each_member's_sign": {"agree": 3, "disagree": 0}, "on_each_pair's_order": {"agree": 3, "disagree": 0}, "mean_difference": -0.12, "mean_absolute_difference_as_percent_of_the_mean_size": 7.5, "mean_absolute_difference_in_changes_between_members_as_percent_of_their_mean_size": 15.9}, "RPBE against r²SCAN+rVV10": {"on_each_member's_sign": {"agree": 3, "disagree": 0}, "on_each_pair's_order": {"agree": 2, "disagree": 1}, "mean_difference": -0.123, "mean_absolute_difference_as_percent_of_the_mean_size": 29.0, "mean_absolute_difference_in_changes_between_members_as_percent_of_their_mean_size": 91.7}}}, {"quantity": "the saddle's energy from the gas, in eV", "methods_and_checks": ["Plane-wave PAW DFT on slabs in VASP 6.6.1, with no zero-point terms. A learned potential proposed the structures, r²SCAN+rVV10 converged them, and any other method is a single point on those. This sort of step hasn't been checked against measurements. Where 17 of our saddles' energies from the gas were set against experiments, mostly for small molecules on silicon and metals, r²SCAN+rVV10 was off by 0.38 eV on average (70% of their mean size), and too low in 16. On the same structures the error was 0.30 eV (55%) in rev-vdW-DF2, 0.28 eV (51%) in RPBE. These checks, and any counts of repeated searches, are from calculations in our DFT code, another code. On our DFT code's structures for 81 cases, VASP's barriers and energies differed from that code's by a mean 0.016 eV in r²SCAN+rVV10 (1.4% of their mean size), by 0.009 eV or less in HSE06-D3(BJ) and RPBE (under 1%), and by 0.031 eV in rev-vdW-DF2 (3%). In the 38 quickest of 64 cases that were repeated whole, r²SCAN+rVV10's values differed by a median 0.013 eV (1%). But three of those searches ended with another path or site, and had values up to fourfold, or 1.5 eV, apart. RPBE has no dispersion term, so can put a state that dispersion binds, as it does a large adsorbed molecule, far too high. The methods' agreement is therefore also counted without it."], "members": [{"member": "GaCl₃(g) + H* → GaCl₂* + HCl(g)", "note": "The path rises with no saddle."}, {"member": "Si₂H₆(g) + H* → SiH₃* + SiH₄(g)", "r²SCAN+rVV10": 1.31, "HSE06-D3(BJ)": 1.19, "rev-vdW-DF2": 1.21, "RPBE": 1.96}, {"member": "Zn(C₂H₅)₂(g) + H* → ZnC₂H₅* + C₂H₆(g)", "r²SCAN+rVV10": 0.14, "HSE06-D3(BJ)": 0.1, "rev-vdW-DF2": 0.27, "RPBE": 1.18}], "agreement": {"margin": 0.03, "all methods but RPBE": {"on_each_member's_sign": {"agree": 2, "disagree": 0}, "on_each_pair's_order": {"agree": 1, "disagree": 0}}, "all methods": {"on_each_member's_sign": {"agree": 2, "disagree": 0}, "on_each_pair's_order": {"agree": 1, "disagree": 0}}, "HSE06-D3(BJ) against r²SCAN+rVV10": {"on_each_member's_sign": {"agree": 2, "disagree": 0}, "on_each_pair's_order": {"agree": 1, "disagree": 0}, "mean_difference": -0.08, "mean_absolute_difference_as_percent_of_the_mean_size": 11.0, "mean_absolute_difference_in_changes_between_members_as_percent_of_their_mean_size": 6.8}, "rev-vdW-DF2 against r²SCAN+rVV10": {"on_each_member's_sign": {"agree": 2, "disagree": 0}, "on_each_pair's_order": {"agree": 1, "disagree": 0}, "mean_difference": 0.015, "mean_absolute_difference_as_percent_of_the_mean_size": 15.9, "mean_absolute_difference_in_changes_between_members_as_percent_of_their_mean_size": 19.7}, "RPBE against r²SCAN+rVV10": {"on_each_member's_sign": {"agree": 2, "disagree": 0}, "on_each_pair's_order": {"agree": 1, "disagree": 0}, "mean_difference": 0.845, "mean_absolute_difference_as_percent_of_the_mean_size": 116.6, "mean_absolute_difference_in_changes_between_members_as_percent_of_their_mean_size": 33.3}}}, {"quantity": "the adsorption energy, in eV", "methods_and_checks": ["Plane-wave PAW DFT on slabs in VASP 6.6.1, with no zero-point terms. A learned potential proposed the structures, r²SCAN+rVV10 converged them, and any other method is a single point on those. This sort of step hasn't been checked against measurements. Where 17 of our saddles' energies from the gas were set against experiments, mostly for small molecules on silicon and metals, r²SCAN+rVV10 was off by 0.38 eV on average (70% of their mean size), and too low in 16. On the same structures the error was 0.30 eV (55%) in rev-vdW-DF2, 0.28 eV (51%) in RPBE. These checks, and any counts of repeated searches, are from calculations in our DFT code, another code. On our DFT code's structures for 81 cases, VASP's barriers and energies differed from that code's by a mean 0.016 eV in r²SCAN+rVV10 (1.4% of their mean size), by 0.009 eV or less in HSE06-D3(BJ) and RPBE (under 1%), and by 0.031 eV in rev-vdW-DF2 (3%). In the 38 quickest of 64 cases that were repeated whole, r²SCAN+rVV10's values differed by a median 0.013 eV (1%). But three of those searches ended with another path or site, and had values up to fourfold, or 1.5 eV, apart. RPBE has no dispersion term, so can put a state that dispersion binds, as it does a large adsorbed molecule, far too high. The methods' agreement is therefore also counted without it."], "members": [{"member": "GaCl₃(g) + H* → GaCl₂* + HCl(g)", "r²SCAN+rVV10": -1.79, "HSE06-D3(BJ)": -1.99, "rev-vdW-DF2": -1.63, "RPBE": -0.59}, {"member": "Si₂H₆(g) + H* → SiH₃* + SiH₄(g)", "r²SCAN+rVV10": -0.46, "HSE06-D3(BJ)": -0.67, "rev-vdW-DF2": -0.46, "RPBE": 0.36}, {"member": "Zn(C₂H₅)₂(g) + H* → ZnC₂H₅* + C₂H₆(g)", "r²SCAN+rVV10": -0.71, "HSE06-D3(BJ)": -0.81, "rev-vdW-DF2": -0.56, "RPBE": 0.47}], "agreement": {"margin": 0.03, "all methods but RPBE": {"on_each_member's_sign": {"agree": 3, "disagree": 0}, "on_each_pair's_order": {"agree": 3, "disagree": 0}}, "all methods": {"on_each_member's_sign": {"agree": 1, "disagree": 2}, "on_each_pair's_order": {"agree": 2, "disagree": 1}}, "HSE06-D3(BJ) against r²SCAN+rVV10": {"on_each_member's_sign": {"agree": 3, "disagree": 0}, "on_each_pair's_order": {"agree": 3, "disagree": 0}, "mean_difference": -0.17, "mean_absolute_difference_as_percent_of_the_mean_size": 17.2, "mean_absolute_difference_in_changes_between_members_as_percent_of_their_mean_size": 8.3}, "rev-vdW-DF2 against r²SCAN+rVV10": {"on_each_member's_sign": {"agree": 3, "disagree": 0}, "on_each_pair's_order": {"agree": 3, "disagree": 0}, "mean_difference": 0.103, "mean_absolute_difference_as_percent_of_the_mean_size": 10.5, "mean_absolute_difference_in_changes_between_members_as_percent_of_their_mean_size": 12.0}, "RPBE against r²SCAN+rVV10": {"on_each_member's_sign": {"agree": 1, "disagree": 2}, "on_each_pair's_order": {"agree": 2, "disagree": 1}, "mean_difference": 1.07, "mean_absolute_difference_as_percent_of_the_mean_size": 108.1, "mean_absolute_difference_in_changes_between_members_as_percent_of_their_mean_size": 28.6}}}, {"quantity": "the reaction energy, in eV", "methods_and_checks": ["Plane-wave PAW DFT on slabs in VASP 6.6.1, with no zero-point terms. A learned potential proposed the structures, r²SCAN+rVV10 converged them, and any other method is a single point on those. This sort of step hasn't been checked against measurements. Where 17 of our saddles' energies from the gas were set against experiments, mostly for small molecules on silicon and metals, r²SCAN+rVV10 was off by 0.38 eV on average (70% of their mean size), and too low in 16. On the same structures the error was 0.30 eV (55%) in rev-vdW-DF2, 0.28 eV (51%) in RPBE. These checks, and any counts of repeated searches, are from calculations in our DFT code, another code. On our DFT code's structures for 81 cases, VASP's barriers and energies differed from that code's by a mean 0.016 eV in r²SCAN+rVV10 (1.4% of their mean size), by 0.009 eV or less in HSE06-D3(BJ) and RPBE (under 1%), and by 0.031 eV in rev-vdW-DF2 (3%). In the 38 quickest of 64 cases that were repeated whole, r²SCAN+rVV10's values differed by a median 0.013 eV (1%). But three of those searches ended with another path or site, and had values up to fourfold, or 1.5 eV, apart. RPBE has no dispersion term, so can put a state that dispersion binds, as it does a large adsorbed molecule, far too high. The methods' agreement is therefore also counted without it."], "members": [{"member": "GaCl₃(g) + H* → GaCl₂* + HCl(g)", "r²SCAN+rVV10": -0.11, "HSE06-D3(BJ)": -0.29, "rev-vdW-DF2": -0.12, "RPBE": 0.42}, {"member": "Si₂H₆(g) + H* → SiH₃* + SiH₄(g)", "r²SCAN+rVV10": -0.45, "HSE06-D3(BJ)": -0.54, "rev-vdW-DF2": -0.47, "RPBE": -0.19}, {"member": "Zn(C₂H₅)₂(g) + H* → ZnC₂H₅* + C₂H₆(g)", "r²SCAN+rVV10": -1.32, "HSE06-D3(BJ)": -1.43, "rev-vdW-DF2": -1.24, "RPBE": -1.11}], "agreement": {"margin": 0.03, "all methods but RPBE": {"on_each_member's_sign": {"agree": 3, "disagree": 0}, "on_each_pair's_order": {"agree": 3, "disagree": 0}}, "all methods": {"on_each_member's_sign": {"agree": 2, "disagree": 1}, "on_each_pair's_order": {"agree": 3, "disagree": 0}}, "HSE06-D3(BJ) against r²SCAN+rVV10": {"on_each_member's_sign": {"agree": 3, "disagree": 0}, "on_each_pair's_order": {"agree": 3, "disagree": 0}, "mean_difference": -0.127, "mean_absolute_difference_as_percent_of_the_mean_size": 20.2, "mean_absolute_difference_in_changes_between_members_as_percent_of_their_mean_size": 7.4}, "rev-vdW-DF2 against r²SCAN+rVV10": {"on_each_member's_sign": {"agree": 3, "disagree": 0}, "on_each_pair's_order": {"agree": 3, "disagree": 0}, "mean_difference": 0.0167, "mean_absolute_difference_as_percent_of_the_mean_size": 5.9, "mean_absolute_difference_in_changes_between_members_as_percent_of_their_mean_size": 8.3}, "RPBE against r²SCAN+rVV10": {"on_each_member's_sign": {"agree": 2, "disagree": 1}, "on_each_pair's_order": {"agree": 3, "disagree": 0}, "mean_difference": 0.333, "mean_absolute_difference_as_percent_of_the_mean_size": 53.2, "mean_absolute_difference_in_changes_between_members_as_percent_of_their_mean_size": 26.4}}}]}